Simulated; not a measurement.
{"formula": "Li2WO3(TeO3)", "space_group": "P2_1/c", "property": "the gap in a hybrid whose exact exchange follows the crystal's screening at every distance", "method": {"name": "a range-separated dielectric-dependent hybrid, starting from the crystal as relaxed in r²SCAN", "program": "dft", "run_in": "DD-RSH-CAM with spin–orbit coupling", "in_general": "DD-RSH-CAM (Chen et al., 2018, Phys. Rev. Materials 2, 073803) has full exact exchange at short range, and at long range a share 1/ε∞, by r²SCAN. Elements beyond Ni bring spin–orbit coupling, except beside some lanthanides. Zero-point motion is omitted. On 37 semiconductors without O or Cu, at measured cells, its mean error was 0.16 eV, and plain HSE06's 0.22. Many oxides' gaps are 0.5 to 1 eV too wide. The DFT code gives the permittivity, the screening and the levels. Our own scripts fit the range, and find the band edges, taking levels between the k-mesh's points from a like hybrid of shorter range.", "caveats": ["Where a band edge is made of d levels whose shell isn't full, DD-RSH-CAM's gap can be far too wide: by 1 to 3 eV in the monoxides from MnO to NiO (Liu et al., 2020, J. Phys.: Condens. Matter 32, 015502). In our tests it is 0.7 eV too wide in TiO₂, whose shell is empty, and in LiCoO₂, whose cobalt has no moment, it is 6.5 eV where HSE06 gives 4.2."]}, "notes": ["The DFT code calculated the crystal as relaxed in r²SCAN, with no atom moved, and made its orbitals self-consistent in the dielectric-dependent hybrid DD-RSH-CAM. Here its share of exact exchange falls from 100% at short range to 26.2% at long range, and the rest is PBE's. The share is half way down when two electrons are 0.35 Å apart.", "Where a band edge is made of d levels whose shell isn't full, DD-RSH-CAM's gap can be far too wide: by 1 to 3 eV in the monoxides from MnO to NiO (Liu et al., 2020, J. Phys.: Condens. Matter 32, 015502). In our tests it is 0.7 eV too wide in TiO₂, whose shell is empty, and in LiCoO₂, whose cobalt has no moment, it is 6.5 eV where HSE06 gives 4.2."], "structure": {"cell": {"a": 5.39, "b": 12.977, "c": 8.507, "beta": 124.83}, "sites": [["Li", "4e", 0.0423, 0.0674, 0.2391], ["Li", "4e", 0.262, 0.1449, 0.0192], ["W", "4e", 0.4756, 0.0926, 0.7567], ["Te", "4e", 0.1805, 0.7041, 0.932], ["O", "4e", 0.1582, 0.0564, 0.7629], ["O", "4e", 0.1928, 0.6924, 0.7092], ["O", "4e", 0.2214, 0.2486, 0.6917], ["O", "4e", 0.3058, 0.0211, 0.1622], ["O", "4e", 0.314, 0.0928, 0.5087], ["O", "4e", 0.3299, 0.6569, 0.4678]], "relaxed_in": "r²SCAN", "starting_structure": "a measured one from the Crystallography Open Database"}, "values": {"band_gap_by_DD-RSH-CAM_in_eV": 6.09, "excess_of_the_least_direct_gap_over_the_band_gap_by_DD-RSH-CAM_in_eV": 0.01, "electronic_permittivity_by_r²SCAN": 3.82, "inverse_range_of_the_screening_in_Å⁻¹": 1.35}, "notes_on_the_results": {"notes": ["The share at long range is the inverse of the electronic permittivity, which by perturbation theory in r²SCAN is 3.82, the mean of the principal values 3.49, 3.73 and 4.25.", "The inverse range, μ = 1.35 Å⁻¹, is fitted to the screening, as calculated at 2036 wavevectors in the random-phase approximation on r²SCAN's bands.", "Band gap in DD-RSH-CAM, with spin–orbit coupling: 6.09 eV, indirect, from Γ to a point near k = (0.04, 0.5, −0.33). The least direct gap is 6.10 eV, at Γ. Without the coupling the band gap is 6.19 eV. The change that the coupling makes was found on a coarser k-mesh. Here k is in the reciprocal axes of the conventional cell."]}, "run_times": {"this_calculation": ["r²SCAN DFPT permittivity and Born charges with their ground state (40 atoms, 20 k-points, further k-points of its own for the field's response): 31 s on 16 vCPUs (AMD EPYC).", "RPA@r²SCAN dielectric matrix at one q-point with its ground state (40 atoms, 2 k-points, 2,038 empty bands, 150 eV screening cutoff): 2.8 min on 16 vCPUs (Intel Xeon).", "DD-RSH-CAM single point, 2 runs (40 atoms): 2.4 min (8 k-points) and 2.6 min (12 k-points) on 16 vCPUs.", "DD-RSH-CAM's screened stand-in single point with band energies, 2 runs (40 atoms): 2.1 min (8 k-points, bands at 5 k-points) and 4.8 min (12 k-points, bands at 7 k-points) on 16 vCPUs (AMD EPYC).", "r²SCAN+SOC single point with band energies (40 atoms, 12 k-points, with a search for the band edges over many further k-points): 20 s on 16 vCPUs (AMD EPYC).", "DD-RSH-CAM+SOC single point (40 atoms, 8 k-points): 13 min on 32 vCPUs (AMD EPYC).", "DD-RSH-CAM's screened stand-in+SOC single point with band energies (40 atoms, 8 k-points, bands at 1 k-point): 9.9 min on 32 vCPUs (AMD EPYC).", "Together these used 17 vCPU-hours."]}}